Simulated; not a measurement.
{"formula": "Sr5W3O14", "space_group": "Cc", "property": "electronic permittivity and Born charges", "method": {"name": "HSE06 perturbation theory, with the ions held, on the structure from r²SCAN", "program": "dft", "known_error": "In our tests of HSE06 on 19 crystals without moments, the electronic permittivity was typically 2% from the measured one, and at worst 35% too low."}, "notes": ["The indices and the reflectance, at normal incidence, hold well below the gap and above the vibrations, and the polarisability is by Clausius and Mossotti's relation. A single permittivity is a mean over directions, and the single index and the reflectance follow from the mean electronic permittivity. The principal indices are listed lowest first, and the birefringence is their spread.", "Tensors have x along a and y in the plane of a and b, and a Born tensor is that of the atom at its site's listed position, with a row for each direction of the field. An element's sites are numbered in the structure's order.", "The structure's stability wasn't tested in HSE06.", "The values leave out spin–orbit coupling.", "The remaining notes are on the crystal's structure and ground state.", "The crystal's structure is within 0.1 Å of space group Aea2.", "The gap in r²SCAN is typically 20 to 30% too narrow, by our tests."], "caution": "Some of these results are doubtful; see the notes after them.", "structure": {"cell": {"a": 10.821, "b": 10.727, "c": 10.876, "beta": 89.99}, "sites": [["Sr", "4a", 0, 0.0003, 0], ["Sr", "4a", -0.0001, 0.5004, 0.0533], ["Sr", "4a", 0.0041, 0.2516, 0.278], ["Sr", "4a", 0.2417, 0.2637, 0.5362], ["Sr", "4a", 0.241, 0.2364, 0.0174], ["W", "4a", 0.2428, 0.4916, 0.7743], ["W", "4a", 0.2428, 0.0086, 0.779], ["W", "4a", 0.484, 0.25, 0.2766], ["O", "4a", 0.0111, 0.2049, 0.6122], ["O", "4a", 0.011, 0.2952, 0.941], ["O", "4a", 0.1266, 0.1275, 0.8214], ["O", "4a", 0.1267, 0.3724, 0.7321], ["O", "4a", 0.1522, 0.431, 0.4026], ["O", "4a", 0.1528, 0.0682, 0.1505], ["O", "4a", 0.1703, 0.3878, 0.168], ["O", "4a", 0.1709, 0.1121, 0.3854], ["O", "4a", 0.336, 0.39, 0.8854], ["O", "4a", 0.3364, 0.1103, 0.6681], ["O", "4a", 0.3531, 0.4316, 0.6521], ["O", "4a", 0.3535, 0.0695, 0.9011], ["O", "4a", 0.3748, 0.1286, 0.2324], ["O", "4a", 0.3746, 0.3712, 0.3209]], "relaxed_in": "r²SCAN", "starting_structure": "a calculated one from the Materials Project"}, "values": {"electronic_permittivity": 3.88, "refractive_index": 1.97, "principal_refractive_indices": [1.965, 1.966, 1.98], "birefringence": 0.015, "reflectance_below_the_gap": 0.107, "electronic_polarisability_Å3_per_formula_unit": 36.9, "electronic_permittivity_tensor": [[3.87, 0, 0], [0, 3.92, 0], [0, 0, 3.86]], "born_charges_e": [{"site": "Sr1", "mean": 2.74, "tensor": [[2.91, 0.09, -0.12], [-0.09, 2.06, -0.44], [0.06, -0.15, 3.25]]}, {"site": "Sr2", "mean": 2.73, "tensor": [[2.9, 0.09, 0.11], [-0.09, 2.06, 0.44], [-0.06, 0.15, 3.25]]}, {"site": "Sr3", "mean": 2.7, "tensor": [[3.22, 0, 0], [0, 3.1, -0.14], [0, -0.16, 1.77]]}, {"site": "Sr4", "mean": 2.69, "tensor": [[1.98, 0.07, -0.3], [-0.09, 2.92, 0.12], [0.03, -0.07, 3.16]]}, {"site": "Sr5", "mean": 2.69, "tensor": [[1.98, -0.08, 0.3], [0.08, 2.92, 0.13], [-0.03, -0.07, 3.16]]}, {"site": "W1", "mean": 7.21, "tensor": [[7.44, 0.2, 0.48], [0.2, 7.56, 0.67], [-0.07, -0.25, 6.63]]}, {"site": "W2", "mean": 7.21, "tensor": [[7.43, -0.2, -0.48], [-0.2, 7.56, 0.68], [0.06, -0.24, 6.63]]}, {"site": "W3", "mean": 7.17, "tensor": [[7.24, 0, 0], [0, 7.87, 1.14], [0, -0.09, 6.39]]}, {"site": "O1", "mean": -2.36, "tensor": [[-1.68, 0.01, 0.33], [0.05, -1.81, -0.73], [0.4, -0.61, -3.6]]}, {"site": "O2", "mean": -2.36, "tensor": [[-1.68, -0.01, -0.33], [-0.05, -1.81, -0.74], [-0.4, -0.61, -3.6]]}, {"site": "O3", "mean": -2.67, "tensor": [[-3.38, 2.11, 0.29], [2.2, -3.3, -0.25], [0.13, -0.11, -1.33]]}, {"site": "O4", "mean": -2.67, "tensor": [[-3.37, -2.11, -0.28], [-2.2, -3.3, -0.25], [-0.13, -0.11, -1.32]]}, {"site": "O5", "mean": -2.5, "tensor": [[-2.32, -0.45, 1.05], [-0.34, -2.16, 0.9], [1.0, 0.95, -3.02]]}, {"site": "O6", "mean": -2.5, "tensor": [[-2.3, 0.44, -1.06], [0.33, -2.15, 0.91], [-1.01, 0.96, -3.03]]}, {"site": "O7", "mean": -2.49, "tensor": [[-2.11, -0.54, -0.61], [-0.62, -2.81, -1.05], [-0.7, -1.15, -2.54]]}, {"site": "O8", "mean": -2.49, "tensor": [[-2.1, 0.54, 0.62], [0.62, -2.82, -1.06], [0.7, -1.16, -2.54]]}, {"site": "O9", "mean": -2.51, "tensor": [[-2.41, 0.49, -0.79], [0.6, -2.53, 0.9], [-0.96, 1.0, -2.6]]}, {"site": "O10", "mean": -2.51, "tensor": [[-2.41, -0.49, 0.78], [-0.6, -2.52, 0.89], [0.95, 0.99, -2.6]]}, {"site": "O11", "mean": -2.44, "tensor": [[-2.63, 0.39, 1.22], [0.3, -1.9, -0.66], [1.11, -0.64, -2.8]]}, {"site": "O12", "mean": -2.45, "tensor": [[-2.63, -0.4, -1.2], [-0.31, -1.92, -0.65], [-1.1, -0.64, -2.79]]}, {"site": "O13", "mean": -2.59, "tensor": [[-3.04, -2.11, -0.24], [-2.0, -3.49, -0.45], [-0.13, -0.27, -1.24]]}, {"site": "O14", "mean": -2.59, "tensor": [[-3.05, 2.11, 0.25], [2.01, -3.49, -0.45], [0.13, -0.27, -1.24]]}]}, "ground_state": {"method": "r²SCAN", "program": "dft", "energy_above_hull_meV_per_atom": 68, "magnetic_order": "none"}, "notes_on_the_results": {"notes": ["Those differ slightly, which adds to the error of any difference between the runs, and can by itself fail a check.", "The field's k-mesh was a little too coarse. So HSE06's response is corrected by two thirds of the change that r²SCAN shows from that mesh to a converged one, since HSE06's electronic permittivity changed by about that share in our tests. Uncorrected, the mean electronic permittivity is 3.82."]}, "run_times": {"this_property": ["HSE06 single point (44 atoms, 4 k-points): 18 s on 16 vCPUs (AMD EPYC).", "HSE06 DFPT permittivity and Born charges with their ground state (44 atoms, 4 k-points): 19 min on 16 vCPUs (AMD EPYC).", "r²SCAN DFPT permittivity and Born charges with their ground state (44 atoms, 4 k-points): 2.6 min on 16 vCPUs (AMD EPYC).", "r²SCAN DFPT permittivity and Born charges with their ground state (44 atoms, 18 k-points, further k-points of its own for the field's response): 42 s on 16 vCPUs (Intel Xeon 6975P-C).", "Together these used 6.1 vCPU-hours."]}}